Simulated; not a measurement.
{"formula": "Sc6In2ON", "space_group": "Fm-3m", "property": "Bader charges", "method": {"name": "r²SCAN, with Bader's analysis of the density", "program": "our DFT code", "known_error": "In our tests on over 100 crystals, our DFT code's and VASP's mean charges of an element differed by 0.01 e in the median, and by about 0.3 e at most, in perchlorates, where our DFT code's match a calculation with all the electrons."}, "notes": ["A Bader charge is not an oxidation state: in a salt it's usually smaller, and in an alloy it also counts how the atoms share the space.", "Our own script averages the atoms' charges, and gives any maximum of the density on a bond between two like atoms of a non-metal or metalloid to those atoms.", "Electrons between the atoms, as in an electride, count as an atom's unless the density has a maximum there."], "values": {"mean_charges_e": {"Sc": 1.41, "In": -2.37, "O": -1.6, "N": -2.12}, "mean_basin_volumes_Å3": {"Sc": 12.2, "In": 37.8, "O": 12.7, "N": 14.5}}, "structure": {"cell": {"a": 8.89}, "sites": [["Sc", "24e", 0.2527, 0, 0], ["In", "8c", 0.25, 0.25, 0.25], ["O", "4a", 0, 0, 0], ["N", "4b", 0.5, 0.5, 0.5]], "relaxed_in": "r²SCAN", "starting_structure": "a calculated one from the Alexandria database"}, "ground_state": {"method": "r²SCAN", "program": "our DFT code", "energy_above_hull_meV_per_atom": 0, "magnetic_order": "none"}, "run_times": {"this_property": ["Our DFT code, r²SCAN single point with Bader charges (10 atoms, 8×8×8 k-mesh): 9 s on 4 vCPUs (AMD EPYC)."]}}